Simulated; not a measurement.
{"formula": "Cu3NbTe2S2", "space_group": "Cmm2", "property": "large polarons", "method": {"name": "r²SCAN, by Fröhlich's model and Feynman's solution of it, from the band masses, the Born charges and the vibrations at Γ", "program": "dft", "known_error": "In our tests on six simple semiconductors and halides, the electrons' coupling lay within 20% of the value that follows from measurements in five (listed by Devreese, arXiv:cond-mat/0004497) and was half of it in CuCl (whose measured phonon we took from memory), and holes, edges of d or f bands and compounds of Pb, Bi or Po weren't tested."}, "notes": ["Spin–orbit coupling is left out. Where an edge is made of the levels of Te, other than s levels, it can change that carrier's mass severalfold, and the other values change with the mass.", "Masses are in electron masses, at the polar phonons' energy from each band edge, and α is the Fröhlich coupling. The model leaves out short-range forces, which can trap a carrier whatever its α.", "Here k is in the reciprocal vectors of the cell that is given.", "The remaining notes are on the crystal's structure and ground state.", "r²SCAN puts Cu's and Ag's filled d levels too high, so such a compound's gap is typically 0.6 to 1.1 eV too narrow, and can close."], "caution": "Some of these results are doubtful; see the notes after them.", "values": {"electron_frohlich_coupling": 0.113, "electron_polaron_binding_meV": 3.9, "electron_polaron_mass_m_e": 1.0, "hole_frohlich_coupling": 0.079, "hole_polaron_binding_meV": 2.7, "hole_polaron_mass_m_e": 0.5, "mean_longitudinal_polar_phonon_meV": 34}, "structure": {"cell": {"a": 7.96, "b": 8.292, "c": 5.693}, "sites": [["Cu", "2a", 0, 0, 0], ["Cu", "4c", 0.25, 0.25, 0.467], ["Nb", "2a", 0, 0, 0.4872], ["Te", "4d", 0.2726, 0, 0.7507], ["S", "4e", 0, 0.2266, 0.2506]], "relaxed_in": "r²SCAN", "starting_structure": "a calculated one, made by putting other elements into a structure from the Materials Project or the Crystallography Open Database and relaxing it with the learned potential PET-OMat"}, "ground_state": {"method": "r²SCAN", "program": "dft", "energy_above_hull_meV_per_atom": 15, "magnetic_order": "none"}, "notes_on_the_results": {"notes": ["ε∞ is 7.67 and ε₀ is 7.98, and 1/ε∞ − 1/ε₀, as a mean over directions, is 0.00518. The longitudinal polar modes that screen most lie between 16 and 53 meV. One mean stands for them only roughly.", "Electrons, at the zone-boundary point k = (0, 0, 0.5): the conductivity mass is 0.99, and α uses ⟨√m⟩² = 1.1. Summed over the polar modes, α is 0.11, and with a mean phonon of 35 meV the length √(ħ/2mω) is 10.1 Å. The polaron is bound by 3.9 meV, and its mass is 1.0. By direction and band, the masses run from about 0.57 to 2.0 or more, so one mass stands for them only roughly. Another valley at a point near k = (0.5, 0.5, 0), 0.07 eV further from the gap, is left out.", "Holes, at the zone-boundary point k = (0, 1, 0.5): the conductivity mass is 0.49, and α uses ⟨√m⟩² = 0.52. Summed over the polar modes, α is 0.08, and with a mean phonon of 34 meV the length √(ħ/2mω) is 14.6 Å. The polaron is bound by 2.7 meV, and its mass is 0.50.", "With so narrow a calculated gap, ε∞ and a light band's mass can be far off, and the polarons' values with them."]}, "run_times": {"this_property": ["r²SCAN DFPT Γ-point phonons, permittivity and Born charges with their ground state (8 atoms, 96 k-points, further k-points of its own for the field's response): 88 s on 16 vCPUs (Intel Xeon).", "r²SCAN single point with band energies, 6 runs (8 atoms, 48 k-points): from 13 s (bands at 6 k-points) to 26 s (bands at 56 k-points) on 4 vCPUs (Intel Xeon), summing to 1.8 min.", "Together these used 31 vCPU-minutes."]}}